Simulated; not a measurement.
{"formula": "Rb2K3Br5", "space_group": "C2/m", "property": "band gap", "method": {"name": "HSE06, without phonons or spin–orbit coupling, but for the values that name the coupling", "program": "dft"}, "notes": ["The change that spin–orbit coupling makes to the gap is from HSE06 made self-consistent with it."], "values": {"band_gap_eV": 5.24, "gap_type": "direct", "valence_top_at": "Γ", "conduction_bottom_at": "Γ", "least_direct_gap_eV": 5.24, "band_gap_with_spin_orbit_eV": 5.12, "least_direct_gap_with_spin_orbit_eV": 5.12}, "structure": {"cell": {"a": 16.996, "b": 4.536, "c": 12.125, "beta": 126.5}, "sites": [["Rb", "4i", 0.1704, 0, 0.7689], ["K", "2a", 0, 0, 0], ["K", "4i", 0.3863, 0, 0.6266], ["Br", "2d", 0, 0.5, 0.5], ["Br", "4i", 0.2069, 0, 0.3028], ["Br", "4i", 0.4018, 0, 0.0837]], "relaxed_in": "r²SCAN+rVV10", "starting_structure": "a calculated one from the Alexandria database"}, "ground_state": {"method": "r²SCAN+rVV10", "program": "dft", "energy_above_hull_meV_per_atom": 44, "band_gap_eV": 4.56, "magnetic_order": "none"}, "notes_on_the_results": {"on_the_method": {"known_error": "In our tests on ten ionic halides to which it gave 4 to 6 eV, HSE06 was 1.1 to 2.6 eV narrower than the measured band gap."}}, "run_times": {"this_property": ["HSE06 single point with band energies, 2 runs (10 atoms, bands at 3 k-points): 9 s (16 k-points) and 11 s (24 k-points) on 16 vCPUs (Intel Xeon).", "r²SCAN+SOC single point with band energies (10 atoms, 24 k-points, with a search for the band edges over many further k-points): 6 s on 16 vCPUs (AMD EPYC).", "HSE06+SOC single point (10 atoms, 16 k-points): 25 s on 16 vCPUs (Intel Xeon).", "r²SCAN single point, 2 runs (10 atoms): 6 s (30 k-points) and 13 s (120 k-points) on 4 vCPUs (Intel Xeon).", "r²SCAN single point with band energies (10 atoms, 30 k-points, bands at 63 k-points): 4 s on 16 vCPUs (Intel Xeon).", "r²SCAN single point with band energies (10 atoms, 30 k-points, bands at 5 k-points): 6 s on 4 vCPUs (Intel Xeon).", "Together these used 16 vCPU-minutes."]}}